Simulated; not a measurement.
{"formula": "C12H12CoN2O6V2", "space_group": "P-1", "property": "effective masses", "method": {"name": "r²SCAN+rVV10 without spin–orbit coupling or phonons, as the bare bands' conductivity masses, averaged over each edge's carriers at 300 K", "program": "The DFT code and BoltzTraP2 26.3.1"}, "notes": ["A carrier's mass is the harmonic mean over directions.", "The distance to the next band is the least at one k-point, among the states within 0.1 eV of the edge.", "The moments are held in their order, which a real crystal may have lost at 300 K. Another order, even of nearly the same energy, can halve or double a heavy mass.", "Values are capped at 50 mₑ. A heavier mass is only rough, and the interpolation's noise can make it far too light.", "Coordinates of k are in the reciprocal axes of the conventional cell.", "The remaining notes are on the crystal's structure and ground state.", "Without a U, the gap in r²SCAN+rVV10 of a compound with moments on an open d shell can be several times too narrow.", "r²SCAN+rVV10 can choose the wrong magnetic order, or give one to a crystal that really has none."], "caution": "Some of these results are doubtful; see the notes after them.", "values": {"electron_mass_mₑ": 19, "electron_masses_by_direction_mₑ": {"at 2° from [1−10]": 10, "at 3° from [110]": 17, "normal to the ab plane": "over 50"}, "electron_density_of_states_mass_mₑ": 9.7, "effective_density_of_conduction_states_at_300_K_per_cm3": 7.5e+20, "conduction_bottom_at": "zone-boundary point k = (0, 0.5, 0)", "distance_to_the_next_conduction_band_of_its_spin_eV": 0.04, "hole_mass_mₑ": 25, "hole_masses_by_direction_mₑ": {"along b": 8.7, "at 28° from a": "over 50", "at 15° from [101]": "over 50"}, "hole_density_of_states_mass_mₑ": 12, "effective_density_of_valence_states_at_300_K_per_cm3": 1.1e+21, "valence_top_at": "zone-boundary point k = (0, 0.5, −0.5)", "distance_to_the_next_valence_band_of_its_spin_eV": 0.1}, "structure": {"cell": {"a": 8.235, "b": 8.358, "c": 10.983, "alpha": 93.42, "beta": 93.44, "gamma": 106}, "sites": [["N", "2i", 0.183, 0.4611, 0.2335], ["N", "2i", 0.1901, 0.2251, 0.8839], ["H", "2i", 0.0221, 0.2782, 0.6478], ["H", "2i", -0.004, 0.5584, 0.1618], ["H", "2i", 0.0383, 0.1194, 0.2848], ["H", "2i", 0.0377, 0.9476, 0.0961], ["H", "2i", 0.0384, 0.7055, 0.5981], ["H", "2i", 0.129, 0.9573, 0.4788], ["H", "2i", 0.2524, 0.7229, 0.6418], ["H", "2i", 0.3413, 0.9749, 0.5213], ["H", "2i", 0.3636, 0.3717, 0.323], ["H", "2i", 0.3657, 0.5356, 0.521], ["H", "2i", 0.4195, 0.3831, 0.8481], ["H", "2i", 0.4422, 0.2209, 0.655], ["Co", "2i", 0.1884, 0.3455, 0.0611], ["V", "2i", 0.2629, 0.7423, 0.9865], ["V", "2i", 0.4237, 0.0792, 0.1818], ["C", "2i", 0.0661, 0.0867, 0.8459], ["C", "2i", 0.0672, 0.9908, 0.7392], ["C", "2i", 0.0677, 0.6485, 0.35], ["C", "2i", 0.0766, 0.5567, 0.2432], ["C", "2i", 0.1673, 0.7461, 0.5693], ["C", "2i", 0.1736, 0.6456, 0.4533], ["C", "2i", 0.2035, 0.0361, 0.6668], ["C", "2i", 0.2141, 0.9339, 0.5522], ["C", "2i", 0.2832, 0.4543, 0.3329], ["C", "2i", 0.2823, 0.5445, 0.443], ["C", "2i", 0.3205, 0.2714, 0.8141], ["C", "2i", 0.3316, 0.181, 0.7063], ["O", "2i", 0.0563, 0.72, 0.9645], ["O", "2i", 0.2962, 0.5552, -0.0054], ["O", "2i", 0.3031, 0.1898, 0.1204], ["O", "2i", 0.3415, 0.8629, 0.1263], ["O", "2i", 0.3648, 0.8436, 0.8638], ["O", "2i", 0.4281, 0.1022, 0.3288]], "relaxed_in": "r²SCAN+rVV10", "starting_structure": "a measured one from the Crystallography Open Database"}, "ground_state": {"method": "r²SCAN+rVV10", "program": "dft", "energy_above_hull_meV_per_atom": 154, "magnetic_order": "antiferromagnetic"}, "notes_on_the_results": {"notes": ["The conduction band comes within 0.02 eV of its bottom at the zone-boundary point k = (0, 0.5, −0.5) too.", "Electrons, whose edge lies at the zone-boundary point k = (0, 0.5, 0): 10.3 mₑ at 2° from [1−10], 16.8 at 3° from [110] and 3700 normal to the ab plane, with a harmonic mean of 19.1. Their band comes within 0.02 eV of that edge at the zone-boundary point k = (0, 0.5, −0.5), where the gap counts as direct. Their density-of-states mass, with all bands and valleys, is 9.66 mₑ. At the edge's own wavevector, the next band of its spin lies 0.26 eV higher. Among the states within 0.1 eV of the edge, that vertical distance falls to about 0.04 eV.", "Holes, whose edge lies at the zone-boundary point k = (0, 0.5, −0.5): 8.71 mₑ along b, 570 at 28° from a and 750 at 15° from [101], with a harmonic mean of 25.4. Their density-of-states mass, with all bands and valleys, is 12.1 mₑ. At the edge's own wavevector, the next band of its spin lies 0.20 eV lower. Among the states within 0.1 eV of the edge, that vertical distance falls to about 0.10 eV.", "HSE06 puts the conduction bottom at zone-boundary point k = (−0.5, 0.5, 0.5), so the electrons' masses may differ from these.", "HSE06 puts the valence top at zone-boundary point k = (−0.5, 0.5, 0.5), so the holes' masses may differ from these.", "The gap of these bands, 1.43 eV, is well under HSE06's, 3.16, but HSE06 can overstate the gaps of such compounds, so either may be the nearer.", "The remaining notes are on the crystal's structure and ground state.", "Its volume ends 5% smaller than in the measured structure from which it began."], "on_the_method": {"known_error": "We have no test on magnets or on bands as narrow as its electrons' and holes', whose masses depend strongly on the functional, and whose real carriers often hop as small polarons."}}, "run_times": {"this_property": ["r²SCAN+rVV10 single point with band energies, 4 runs (70 atoms, 60 k-points, spin-polarised): from 2.2 min (bands at 38 k-points) to 9.2 min (bands at 320 k-points) on 16 vCPUs (AMD EPYC), summing to 26 min.", "BoltzTraP2, band interpolation and Boltzmann transport (70 atoms, 14 bands, 264 irreducible k-points): 3 s on 4 vCPUs (AMD EPYC).", "Together these used 7.0 vCPU-hours."]}}